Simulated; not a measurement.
{"formula": "LaYIn2", "space_group": "Pmmm", "property": "magnetic ordering temperature, exchange couplings and magnons", "method": {"name": "r²SCAN linear response, with a classical Monte Carlo", "program": "The DFT code and UppASD 6.0.2"}, "notes": ["The spins are turned slightly, with all the electrons free to relax, and the energy is mapped on E = −Σ J e·e over pairs of unit vectors, so a positive J favours parallel spins.", "The Curie–Weiss temperature is much rougher than an ordering temperature, and can have the wrong sign where couplings compete.", "A coupling's neighbours are the number of such pairs that an atom of its first site has, on average."], "caution": "Some of these results are doubtful; see the notes after them.", "values": {"neel_temperature_K": 59, "mean_field_temperature_K": 143, "curie_weiss_temperature_K": 140, "model_keeps_the_order": true, "magnon_bandwidth_meV": 493, "mean_spins_with_what_they_induce_μB": {"La": 0.28}, "chief_couplings": [{"pair": "La–La", "distance_Å": 3.54, "neighbours": 2, "spins": "parallel", "J_meV": 15.9}, {"pair": "La–La", "distance_Å": 4.42, "neighbours": 2, "spins": "opposed", "J_meV": 0.6}, {"pair": "La–La", "distance_Å": 5.66, "neighbours": 4, "spins": "opposed", "J_meV": -1.7}, {"pair": "La–La", "distance_Å": 7.08, "neighbours": 2, "spins": "parallel", "J_meV": 1.8}, {"pair": "La–La", "distance_Å": 7.31, "neighbours": 2, "spins": "parallel", "J_meV": 0.7}, {"pair": "La–La", "distance_Å": 8.35, "neighbours": 4, "spins": "opposed", "J_meV": 1.1}, {"pair": "La–La", "distance_Å": 10.63, "neighbours": 2, "spins": "parallel", "J_meV": -1.0}]}, "structure": {"cell": {"a": 3.542, "b": 4.417, "c": 7.306}, "sites": [["La", "1a", 0, 0, 0], ["Y", "1c", 0, 0, 0.5], ["In", "2t", 0.5, 0.5, 0.2766]], "relaxed_in": "r²SCAN", "starting_structure": "a calculated one from the Alexandria database"}, "ground_state": {"method": "r²SCAN", "program": "dft", "energy_above_hull_meV_per_atom": 11, "magnetic_order": "antiferromagnetic", "kind_of_order_is_decided_in_this_method": false}, "notes_on_the_results": {"notes": ["No d or f shell in it has a moment of over 0.25 μB, so the model takes the atoms with the largest moments for its spins. Such moments needn't act as rigid spins, so its temperatures may be far off.", "In this calculation it is a metal. The moment on Y (0.12 μB) counts as induced, and not as a spin. Induced moments are by Hirshfeld's partitioning.", "All of one atom's couplings add up to: La +37.1 meV. In such a sum each counts as positive where it favours this order. The model fades them out between 12 and 24 Å, and each sum is of the faded ones, though the chief couplings are given whole. In the model, parallel spins lie 0.50 meV per spin above this order, with the structure held.", "In the model this order is stable against every small turn, so no spiral, canting or other order lies lower.", "Moments this small change their size as they turn, which the model leaves out, so the temperatures may be wrong by a factor of two or more.", "The magnons are from linear spin-wave theory without anisotropy, and long waves travel at 16 km/s in the fastest direction. The long waves' speed in the slowest direction couldn't be settled. But the long waves depend too much on distant couplings for that to be given as a value. The higher magnons would be broadened by the electrons' spin flips. The model holds these small moments at a fixed size, so its magnons may be far off.", "The response is on a k-mesh of 500 points, with a smearing of 0.1 eV.", "A metal's distant couplings converge slowly. In our test on 142 metals of up to 16 atoms, by the force theorem, a k-mesh 1.5 times as fine, with the couplings faded out by 36 Å, changed the mean-field temperature by a median 1%. It changed those stiffnesses and magnon speeds that we would give as values by a median 3%, and one in ten by over 14%, and it reversed the order's stability against small turns in 9 of the metals.", "With all its spins parallel, the crystal lies 1.8 meV per spin above this order in r²SCAN, which is far more than in the model. The long magnons' speed rests on that energy, so the model's is doubtful.", "The remaining notes are on the crystal's structure and ground state.", "The magnetic order is undecided, since the lowest states are too close to rank with confidence. DFT often gives a metal weak moments that the real one lacks, so this one's may not be real."]}, "run_times": {"this_property": ["r²SCAN single point (8 atoms, 72 k-points, spin-polarised, light settings): 10 s on 4 vCPUs (AMD EPYC).", "r²SCAN single point with exchange couplings (8 atoms, 500 k-points, spin-polarised): 7.1 min on 16 vCPUs (Intel Xeon).", "UppASD, classical Heisenberg Monte Carlo temperature scan with the model's ground state and spin waves (2 spins and 520 couplings per cell, supercells of some thousands of spins): 3.6 min on 2 vCPUs (Intel Xeon).", "Together these used 2.0 vCPU-hours."]}}